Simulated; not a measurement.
{"material": "amorphous SiO₂/largely crystalline HfO₂ with an oxide layer of 75% Gd and 25% Sr", "family": "dipole layers between amorphous silica and largely crystalline hafnia", "design": {"dopant": "Sr", "codopant": "Gd", "share": 75}, "added_cations_1e14_per_cm2": {"Gd": 5.44, "Sr": 1.81}, "method": "Learned potentials made this structure. NEP89 quenched the two films, and PET-MAD relaxed them, and then, with every mass set to 25 u, melted the middle of the stack at 5000 K, held it at 3200 K for 4.5 ps, cooled it to 1400 K in 9 ps and then to 100 K, and relaxed it. r²SCAN in VASP at 420 eV (PAW, Γ point, dipole correction) then relaxed it for up to 12 steps, towards 0.12 eV/Å. Atoms tagged 0 stayed where the potentials put them, and those tagged 2 moved as one body. A threshold shift is the vacuum step of a blank, which is the same stack with a layer of HfO₂, less this stack's. The learned potential is poor for open 4f shells, so it melted Y in place of Gd, and only the DFT relaxation tells the two apart. There Gd is trivalent, with its 4f electrons held in the core, so their levels are left out of the gap. Our DFT code has no PAW file of Eu, Gd or Yb with 4f in the core, so VASP calculated these cells. The undoped ones are our DFT code's.", "check_against_measurements": "This method missed its check: for six elements, differences between mean shifts were 0.32 V off, where 0.25 was allowed and predicting no change gives 0.44. That supports a large change's direction, and not its size. The other quantities are unchecked. Measured with Gd alone, in other stacks: about −0.35 V from a cap of unknown dose, though +0.11 V without the gate's silicon overlayer (Caraveo-Frescas et al., Applied Physics Letters, 2012). Measured with Sr alone, in other stacks: the most negative of five caps of unknown dose (Kirsch et al., Applied Physics Letters, 2008), whose shifts were 0.25 to 0.6 V in size (Sivasubramani et al., VLSI Symposium 2007).", "limits": "There is no silicon channel, gate metal or fixed charge, and the layer was put at the interface by hand. The potentials have no explicit long-range electrostatics. PET-MAD's energies favour large dipoles more than r²SCAN's do, so it probably exaggerates differences between layers. The slab's free faces can set its gap. The melt's height is fixed by an assumed volume for each oxide, which the added thickness mostly repeats.", "note": "This is one small glass. Its step scatters from glass to glass by 0.6 to 1.2 V, depending on the layer, so only the mean of many is a prediction. A state's shares are of its weight inside VASP's PAW spheres, and another division would give other shares.", "zero_of_the_shifts": "The blank only adds HfO₂ to HfO₂, which should shift nothing, yet its vacuum step lies 0.26 ± 0.05 V from that of the stack with no layer, for an unknown cause. So the zero of these shifts is unsure by about that much, and those from the blank were mostly more negative than the measured ones.", "threshold_shift_of_all_cells_V": {"mean": -0.618, "standard_error": 0.074, "cells": 128, "mean_from_the_stack_with_no_layer": -0.353}, "r2SCAN": {"vacuum_step_hafnia_less_silica_eV": 0.024, "slab_gap_eV": 3.931, "highest_filled_state_shares": {"O": 0.93, "Si": 0.0, "Hf": 0.06, "Gd": 0.01, "Sr": 0.0}, "lowest_empty_state_shares": {"O": 0.39, "Si": 0.24, "Hf": 0.05, "Gd": 0.31, "Sr": 0.0}, "threshold_shift_V": -1.031, "largest_force_left_eV_per_angstrom": 0.098, "dopants": {"Gd": {"effective_coordination_number": 5.16, "oxygen_bond_angstrom": 2.263, "share_of_its_oxygens_on_Si": 0.5, "share_of_its_oxygens_on_Hf": 0.68}, "Sr": {"effective_coordination_number": 6.26, "oxygen_bond_angstrom": 2.666, "share_of_its_oxygens_on_Si": 0.19, "share_of_its_oxygens_on_Hf": 0.88}}, "Si_O_Si_bridges": 40, "oxygens_on_one_Si": 16, "O_O_bonds": 0}, "structure_from_the_learned_potentials": {"cell_angstrom": [10.5, 10.5, 29.0], "elements": "O Si O Si O O O O O O Si O Si O O O O Si O Si O O O Si O O Si O O O O Si Si Si O O Si O Si O O O O O O O Si Si Si O Si O Si Si O Si O O O O Si O Si Si O O O O O O Si O O Hf O O Hf Hf Hf Hf O Hf O O Hf O Hf Hf Hf Hf O Hf O O O Hf O O Hf Hf O O O O O O O O O O O Hf Hf O O O O O Hf O Hf Hf O Hf Hf O O O Hf O O O O O O O Hf O O O O O O O Gd Gd O O O O O O O O Sr Gd Gd O Gd Gd Sr O O", "tags": "0111001110100100101001000110011000001110001100011101000001111011111110112112122221121222211112211221122221221212112122212112111222211211111212111111111111111111111", "positions_angstrom": [[3.092, 1.121, 7.578], [10.275, 10.171, 9.982], [5.398, 6.209, 9.651], [5.42, 9.124, 12.907], [2.183, 6.984, 5.787], [3.866, 6.94, 7.828], [1.718, 2.284, 9.566], [9.859, 8.694, 9.324], [3.271, 1.632, 11.528], [9.058, 6.115, 8.496], [5.574, 7.042, 16.591], [5.565, 9.463, 7.42], [1.804, 0.98, 8.544], [10.315, 6.333, 10.578], [3.583, 2.873, 5.764], [0.832, 9.074, 6.426], [9.376, 1.08, 9.805], [8.568, 6.41, 6.986], [1.397, 10.266, 9.58], [7.041, 9.083, 7.982], [3.903, 4.361, 8.061], [5.013, 6.039, 15.453], [1.005, 6.893, 8.099], [4.42, 4.039, 6.547], [9.868, 6.897, 6.097], [5.56, 8.102, 11.601], [7.136, 1.168, 13.512], [9.535, 0.22, 5.418], [8.294, 2.97, 8.047], [0.598, 1.848, 12.08], [3.827, 9.235, 13.347], [8.001, 0.454, 5.95], [0.483, 0.132, 6.152], [3.167, 1.306, 5.973], [6.786, 10.088, 5.212], [8.024, 4.979, 6.363], [3.037, 5.173, 11.782], [7.631, 6.361, 10.949], [9.001, 5.44, 11.101], [7.524, 7.674, 7.228], [7.779, 2.079, 5.772], [0.487, 0.898, 7.599], [6.912, 8.574, 9.517], [9.367, 5.473, 12.697], [7.997, 10.326, 7.48], [5.934, 3.531, 6.754], [3.774, 6.914, 6.183], [8.403, 2.518, 9.639], [1.892, 2.378, 11.21], [1.354, 1.686, 16.558], [7.532, 3.424, 6.696], [2.5, 6.409, 12.662], [3.947, 5.738, 8.934], [5.308, 9.598, 5.823], [4.627, 8.132, 5.472], [0.841, 7.464, 6.575], [4.285, 0.281, 5.406], [6.012, 0.229, 12.632], [6.343, 8.55, 14.047], [10.35, 9.892, 11.619], [10.154, 0.655, 12.716], [4.343, 5.45, 5.719], [10.234, 7.078, 9.148], [6.366, 7.29, 10.42], [8.942, 3.902, 10.485], [9.111, 7.686, 14.418], [1.973, 3.911, 11.835], [2.971, 5.607, 10.191], [8.572, 1.08, 12.736], [1.712, 0.873, 5.341], [8.922, 6.083, 14.135], [6.398, 2.641, 13.326], [3.754, 2.94, 21.781], [4.865, 3.048, 19.89], [2.391, 5.024, 20.127], [8.955, 8.186, 23.735], [3.322, 9.663, 16.046], [10.251, 2.935, 23.364], [2.34, 8.188, 22.263], [5.003, 2.936, 23.365], [6.475, 9.936, 21.973], [8.282, 4.069, 16.111], [4.953, 8.497, 19.56], [9.004, 6.435, 21.778], [6.606, 9.854, 19.525], [8.954, 1.188, 23.735], [10.251, 6.435, 23.363], [10.253, 9.935, 23.364], [7.588, 1.186, 22.26], [5.457, 4.42, 14.256], [5.306, 6.209, 17.998], [8.601, 2.755, 19.333], [7.772, 0.999, 20.149], [9.003, 9.934, 21.778], [3.706, 8.188, 23.739], [7.178, 6.072, 19.084], [10.225, 1.172, 18.676], [3.705, 4.692, 23.74], [2.339, 4.689, 22.264], [3.864, 6.62, 19.654], [9.611, 9.298, 16.591], [0.896, 4.686, 23.786], [3.705, 1.189, 23.738], [8.955, 4.687, 23.736], [1.226, 6.438, 21.975], [7.146, 7.289, 16.831], [9.005, 2.936, 21.777], [6.148, 8.185, 23.783], [3.688, 2.925, 18.32], [6.477, 2.935, 21.975], [9.953, 5.608, 15.358], [5.003, 9.935, 23.365], [1.424, 2.268, 18.433], [2.4, 8.198, 20.167], [6.147, 1.185, 23.786], [0.091, 7.109, 18.031], [1.226, 2.936, 21.976], [1.226, 9.938, 21.975], [7.59, 4.686, 22.26], [0.028, 3.678, 19.18], [2.338, 1.187, 22.264], [1.017, 5.428, 18.678], [1.702, 8.312, 15.221], [7.588, 8.186, 22.26], [3.415, 9.944, 19.607], [7.632, 8.037, 19.907], [6.991, 10.178, 17.658], [3.754, 9.937, 21.78], [5.002, 6.435, 23.364], [6.475, 6.435, 21.973], [3.755, 6.439, 21.779], [4.382, 0.717, 15.937], [6.256, 3.583, 15.948], [0.897, 8.186, 23.787], [9.5, 2.912, 15.084], [8.342, 2.385, 17.323], [0.009, 7.637, 16.112], [8.35, 5.132, 17.808], [2.772, 6.363, 17.997], [0.897, 1.185, 23.788], [7.89, 4.608, 20.208], [6.147, 4.685, 23.786], [5.21, 5.027, 20.016], [2.284, 1.118, 20.054], [9.843, 1.046, 16.241], [7.538, 9.086, 15.701], [5.041, 0.715, 19.504], [4.779, 8.434, 16.462], [3.696, 3.871, 14.879], [4.525, 4.526, 12.223], [1.558, 4.235, 17.192], [7.517, 5.332, 14.485], [0.228, 0.156, 14.109], [2.546, 9.821, 17.825], [10.301, 9.376, 19.529], [5.263, 2.347, 11.463], [3.722, 4.633, 16.927], [6.49, 2.889, 18.868], [6.04, 1.609, 17.022], [1.885, 8.42, 13.061], [1.233, 3.507, 14.635], [7.346, 0.757, 15.057], [6.931, 2.196, 10.178]]}, "structure_after_r2SCAN": {"cell_angstrom": [10.5, 10.5, 29.0], "elements": "O Si O Si O O O O O O Si O Si O O O O Si O Si O O O Si O O Si O O O O Si Si Si O O Si O Si O O O O O O O Si Si Si O Si O Si Si O Si O O O O Si O Si Si O O O O O O Si O O Hf O O Hf Hf Hf Hf O Hf O O Hf O Hf Hf Hf Hf O Hf O O O Hf O O Hf Hf O O O O O O O O O O O Hf Hf O O O O O Hf O Hf Hf O Hf Hf O O O Hf O O O O O O O Hf O O O O O O O Gd Gd O O O O O O O O Sr Gd Gd O Gd Gd Sr O O", "tags": "0111001110100100101001000110011000001110001100011101000001111011111110112112122221121222211112211221122221221212112122212112111222211211111212111111111111111111111", "positions_angstrom": [[3.092, 1.121, 7.578], [10.314, 10.093, 9.884], [5.46, 6.124, 9.532], [5.413, 8.795, 12.878], [2.183, 6.984, 5.787], [3.866, 6.94, 7.828], [1.679, 2.241, 9.582], [9.842, 8.661, 9.194], [3.252, 1.328, 11.421], [9.058, 6.115, 8.496], [5.734, 6.477, 16.492], [5.565, 9.463, 7.42], [1.804, 0.98, 8.544], [10.329, 6.303, 10.558], [3.583, 2.873, 5.764], [0.832, 9.074, 6.426], [9.442, 1.008, 9.745], [8.568, 6.41, 6.986], [1.435, 10.192, 9.484], [7.041, 9.083, 7.982], [3.903, 4.361, 8.061], [5.159, 5.487, 15.346], [1.005, 6.893, 8.099], [4.42, 4.039, 6.547], [9.868, 6.897, 6.097], [5.482, 7.899, 11.494], [7.213, 0.753, 13.434], [9.535, 0.22, 5.418], [8.294, 2.97, 8.047], [0.655, 1.603, 12.127], [3.842, 8.912, 13.387], [8.001, 0.454, 5.95], [0.483, 0.132, 6.152], [3.167, 1.306, 5.973], [6.786, 10.088, 5.212], [8.024, 4.979, 6.363], [3.146, 4.93, 11.79], [7.668, 6.253, 10.894], [9.038, 5.321, 11.018], [7.524, 7.674, 7.228], [7.779, 2.079, 5.772], [0.487, 0.898, 7.599], [6.92, 8.525, 9.506], [9.457, 5.15, 12.568], [7.997, 10.326, 7.48], [5.934, 3.531, 6.754], [3.774, 6.914, 6.183], [8.449, 2.416, 9.592], [1.912, 2.171, 11.219], [1.578, 0.95, 16.434], [7.532, 3.424, 6.696], [2.606, 6.124, 12.706], [3.947, 5.738, 8.934], [5.308, 9.598, 5.823], [4.627, 8.132, 5.472], [0.841, 7.464, 6.575], [4.285, 0.281, 5.406], [6.043, -0.132, 12.582], [6.384, 8.115, 13.91], [10.418, 9.69, 11.47], [10.228, 0.34, 12.657], [4.343, 5.45, 5.719], [10.235, 7.058, 9.136], [6.4, 7.178, 10.355], [8.986, 3.799, 10.39], [9.302, 7.148, 14.376], [2.063, 3.68, 11.837], [3.048, 5.51, 10.233], [8.64, 0.692, 12.651], [1.712, 0.873, 5.341], [9.084, 5.553, 14.08], [6.53, 2.242, 13.226], [3.999, 2.094, 21.598], [5.105, 2.22, 19.769], [2.655, 4.16, 19.949], [9.2, 7.34, 23.553], [3.462, 9.072, 15.912], [10.497, 2.089, 23.181], [2.585, 7.342, 22.08], [5.249, 2.09, 23.182], [6.72, 9.09, 21.79], [8.43, 3.445, 16.0], [5.167, 7.729, 19.394], [9.249, 5.588, 21.595], [6.818, 9.078, 19.367], [9.2, 0.342, 23.552], [10.496, 5.589, 23.18], [10.498, 9.088, 23.182], [7.834, 0.339, 22.077], [5.623, 3.941, 14.159], [5.558, 5.574, 17.872], [8.858, 1.94, 19.239], [8.045, 0.144, 19.992], [9.249, 9.088, 21.595], [3.951, 7.342, 23.556], [7.369, 5.296, 19.024], [10.443, 0.483, 18.543], [3.95, 3.846, 23.557], [2.584, 3.842, 22.081], [4.111, 5.864, 19.498], [9.824, 8.642, 16.588], [1.141, 3.84, 23.603], [3.95, 0.343, 23.555], [9.2, 3.841, 23.553], [1.472, 5.591, 21.792], [7.306, 6.731, 16.583], [9.25, 2.09, 21.594], [6.393, 7.339, 23.601], [4.002, 2.059, 18.153], [6.722, 2.089, 21.792], [10.154, 5.021, 15.234], [5.248, 9.089, 23.182], [1.678, 1.523, 18.312], [2.652, 7.373, 20.001], [6.392, 0.339, 23.603], [0.368, 6.367, 17.914], [1.471, 2.09, 21.793], [1.471, 9.092, 21.793], [7.835, 3.839, 22.077], [0.256, 2.942, 19.03], [2.584, 0.341, 22.081], [1.272, 4.665, 18.565], [1.8, 7.817, 15.158], [7.834, 7.34, 22.078], [3.637, 9.146, 19.459], [7.826, 7.247, 19.771], [7.195, 9.513, 17.523], [3.999, 9.091, 21.597], [5.248, 5.589, 23.181], [6.72, 5.589, 21.79], [4.0, 5.592, 21.597], [4.522, 0.116, 15.797], [6.389, 3.038, 15.878], [1.142, 7.34, 23.605], [9.674, 2.319, 14.955], [8.56, 1.806, 17.214], [0.197, 7.005, 16.06], [8.493, 4.586, 17.616], [3.01, 5.594, 17.874], [1.142, 0.339, 23.605], [8.14, 3.796, 20.035], [6.392, 3.838, 23.603], [5.45, 4.214, 19.777], [2.516, 0.334, 19.909], [10.016, 0.412, 16.166], [7.737, 8.531, 15.524], [5.262, -0.085, 19.415], [4.879, 7.832, 16.397], [3.898, 3.277, 14.72], [4.628, 4.224, 12.144], [1.844, 3.448, 17.114], [7.699, 4.759, 14.394], [0.324, -0.372, 13.956], [2.719, 9.14, 17.717], [10.488, 8.627, 19.338], [5.301, 1.985, 11.392], [4.057, 3.867, 16.849], [6.76, 2.041, 18.837], [6.19, 0.949, 16.914], [1.842, 8.124, 13.02], [1.447, 2.919, 14.621], [7.446, 0.282, 14.95], [6.995, 2.001, 10.103]]}, "run_times": ["melt and quench of 2 cells with the learned potential PET-MAD, 64 runs (163 atoms): 2,127 to 6,183 s each on 4 vCPUs (AMD EPYC, Intel Xeon).", "r²SCAN relaxation in VASP, 128 runs (163 atoms): 764 to 6,133 s each on 16 vCPUs (AMD EPYC, Intel Xeon).", "HSE06 single point in VASP, 4 runs (163 atoms): 1,410 to 1,821 s each on 16 vCPUs (AMD EPYC, Intel Xeon)."]}